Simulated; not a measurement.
{"formula": "Rb2CuCdF6", "space_group": "P4/mmm", "property": "effective masses", "method": {"name": "r²SCAN without spin–orbit coupling or phonons, as the bare bands' conductivity masses, averaged over each edge's carriers at 300 K", "program": "The DFT code and BoltzTraP2 26.3.1"}, "notes": ["A carrier's mass is the harmonic mean over directions.", "The distance to the next band is the least at one k-point, among the states within 0.1 eV of the edge.", "The moments are held in their order, which a real crystal may have lost at 300 K. Another order, even of nearly the same energy, can halve or double a heavy mass.", "The remaining notes are on the crystal's structure and ground state.", "r²SCAN can choose the wrong magnetic order, or give one to a crystal that really has none."], "caution": "Some of these results are doubtful; see the notes after them.", "structure": {"cell": {"a": 5.884, "c": 4.432}, "sites": [["Rb", "2e", 0, 0.5, 0.5], ["Cu", "1a", 0, 0, 0], ["Cd", "1c", 0.5, 0.5, 0], ["F", "1b", 0, 0, 0.5], ["F", "1d", 0.5, 0.5, 0.5], ["F", "4j", 0.2345, 0.2345, 0]], "relaxed_in": "r²SCAN", "starting_structure": "a calculated one, made by putting other elements into a structure from the Materials Project or the Crystallography Open Database and relaxing it with the learned potential PET-OMat"}, "values": {"electron_mass_mₑ": 23, "electron_masses_by_direction_mₑ": {"in the ab plane": 20, "along c": 31}, "electron_density_of_states_mass_mₑ": 21, "effective_density_of_conduction_states_at_300_K_per_cm3": 2.3e+21, "distance_to_the_next_conduction_band_of_its_spin_eV": 1.85, "hole_mass_mₑ": 2.3, "hole_masses_by_direction_mₑ": {"in the ab plane": 7.0, "along c": 0.98}, "hole_density_of_states_mass_mₑ": 3.0, "effective_density_of_valence_states_at_300_K_per_cm3": 1.3e+20, "distance_to_the_next_valence_band_of_its_spin_eV": 1.38}, "ground_state": {"method": "r²SCAN", "program": "dft", "energy_above_hull_meV_per_atom": 25, "magnetic_order": "antiferromagnetic"}, "notes_on_the_results": {"notes": ["The gap of these bands, 0.62 eV, is well under HSE06's, 3.75, but HSE06 can overstate the gaps of such compounds, so either may be the nearer.", "The magnetic cell is twice as large as the crystal's primitive cell. That folds the bands, so the next band can be the same one, brought from another wavevector.", "The remaining notes are on the crystal's structure and ground state.", "Without a U, the gap in r²SCAN of a compound with moments on an open d shell can be several times too narrow."], "on_the_method": {"known_error": "We have no test on magnets or on bands as narrow as its electrons', whose masses depend strongly on the functional, and whose real carriers often hop as small polarons."}}, "run_times": {"this_property": ["r²SCAN single point with band energies, 6 runs (20 atoms, 288 k-points, spin-polarised): from 17 s (bands at 1 k-point) to 2.2 min (bands at 222 k-points) on 16 vCPUs (Intel Xeon), summing to 7.4 min.", "BoltzTraP2, band interpolation and Boltzmann transport (20 atoms, 4 bands, 367 irreducible k-points): 6 s on 4 vCPUs (AMD EPYC).", "Together these used 2.0 vCPU-hours."]}}